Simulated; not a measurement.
{"formula": "Y3CuGeS7", "space_group": "P6_3", "property": "Bader charges", "method": {"name": "r²SCAN, with Bader's analysis of the density", "program": "our DFT code", "known_error": "In our tests on over 100 crystals, our DFT code's and VASP's mean charges of an element differed by 0.01 e in the median, and by about 0.3 e at most, in perchlorates, where our DFT code's match a calculation with all the electrons."}, "notes": ["Sites are numbered by element in the order of the structure's list, and are given only where an element's atoms differ by 0.05 e or more.", "A Bader charge is not an oxidation state: in a salt it's usually smaller, and in an alloy it also counts how the atoms share the space.", "Our own script averages the atoms' charges, and gives any maximum of the density on a bond between two like atoms of a non-metal or metalloid to those atoms.", "The remaining notes are on the crystal's structure and ground state.", "r²SCAN puts Cu's and Ag's filled d levels too high, so such a compound's gap is typically 0.6 to 1.1 eV too narrow, and can close."], "structure": {"cell": {"a": 9.844, "c": 5.855}, "sites": [["Y", "6c", 0.1359, 0.3582, 0], ["Cu", "2a", 0, 0, 0.0673], ["Ge", "2b", "1/3", "2/3", 0.4185], ["S", "2b", "1/3", "2/3", 0.7929], ["S", "6c", 0.0987, 0.577, 0.2593], ["S", "6c", 0.1013, 0.2581, 0.5462]], "relaxed_in": "r²SCAN", "starting_structure": "a calculated one from the Materials Project"}, "values": {"mean_charges_e": {"Y": 2.05, "Cu": 0.38, "Ge": 1.44, "S": -1.14}, "charges_of_unlike_sites_e": {"S1": -1.07, "S2": -1.06, "S3": -1.23}, "mean_basin_volumes_Å3": {"Y": 14.6, "Cu": 12.9, "Ge": 11.8, "S": 25.3}}, "ground_state": {"method": "r²SCAN", "program": "our DFT code", "energy_above_hull_meV_per_atom": 0, "magnetic_order": "none"}, "run_times": {"this_property": ["Our DFT code, r²SCAN single point with Bader charges (24 atoms, 112 k-points): 17 s on 16 vCPUs (AMD EPYC)."]}}